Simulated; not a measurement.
{"property": "adsorption energy", "adsorbate": "HfI4", "adsorbate_name": "hafnium tetraiodide", "adsorbate_formula": "HfI4", "surface": "bare Cu₂O(111)", "series": ["Adsorption of compounds of Hf on bare Cu₂O(111), changing the ligands", "Adsorption of HfI4 on bare oxides, changing the oxide"], "definition": "The energy of the slab with one adsorbate, less those of the relaxed clean slab and the free adsorbate, so that a negative one means binding. It has no zero-point, thermal or spin–orbit term.", "method": "Plane-wave PAW DFT, with a dipole correction and Gaussian smearing of 0.01 eV, extrapolated to none. r²SCAN+rVV10 relaxed the slabs at a cutoff of 570 eV with the Γ point. rev-vdW-DF2, RPBE-D3, HSE06-D3 and ωB97M-V are self-consistent single points on those structures, at 510 eV (570 for ωB97M-V). D3 is the dftd3 library's, with zero damping for RPBE and Becke–Johnson damping for HSE06. The free adsorbate is in a box, at Γ. The DFT code's cutoffs are the middle of a smooth edge, and its single points have its search for lower electronic states. The slab's runs have no spin, and that with the adsorbate was tested for a magnetic state.", "slab": "The slab was cut from the bulk crystal, with 4 trilayers, of which the lowest 2 are held. Its back is bare and relaxed. Its cell has 32 O and 64 Cu, and one adsorbate on one side, which is 0.81 per nm².", "search": "The learned potential PET-MAD with D3 and another learned potential proposed poses from 208 starts and 48 further moves. DFT took a few steps in 11 trials, and went on to relax 2. The search was for the whole molecule, and didn't look for its reactions, whose products may lie much lower. Starts were put in contact, so a barrier may lie between the gas and a structure here.", "known_errors": "Against 25 measured energies of small molecules on bare MgO, TiO₂ and ZnO, r²SCAN+rVV10 passed our check. It missed them by 0.12 eV on average (20% of their mean), always binding too strongly, and changes between like cases by 0.08 eV (23%). The other methods' errors in the energies were 9% in rev-vdW-DF2, 17% in RPBE-D3, 24% in HSE06-D3 and 19% in ωB97M-V. None of those adsorbates had Hf or I, so this case counts as unchecked. In 76 adsorptions of molecules on silicon and, less often, its oxide and nitride, mostly weak ones, the mean differences from our values corrected to CCSD(T) were 8% (0.05 eV) for r²SCAN+rVV10, 10% for rev-vdW-DF2, 12% for ωB97M-V, 15% for RPBE-D3 and 17% for HSE06-D3. In 70 random cases, two searches that were at least as thorough as this one differed by over 0.05 eV in five (by up to 1.2 eV, or about 50%), and in a sixth only one of them found a minimum with the molecule whole. So a lower structure is missed in a few per cent or more. In 25 cases, 1.3 to 2 times the area moved the energy by 0.02 eV on average (1%), and 0.19 at most. In 27 cases on nine crystalline faces, a slab half as thick again moved it by 0.01 eV on average (1%) and 0.08 at most, but on rutile TiO₂(110) the thickness moved it by up to 0.3 eV (12%).", "notes": ["This is the stoichiometric face, whose singly bonded Cu have sunk sideways, 1.6 Å from their sites, and move easily. A face without them may be more stable, and wasn't tried.", "The energies here count from a higher, metastable form."], "doubts": ["Some of these results are doubtful; see the notes after them."], "adsorption_energy_eV": {"r²SCAN+rVV10": -5.17, "rev-vdW-DF2": -4.59, "RPBE-D3": -4.88, "HSE06-D3": -5.56, "ωB97M-V": -4.78}, "agreement": "The 5 functionals agree on the sign. They span 0.97 eV, or 19% of r²SCAN+rVV10's value.", "lower_product_from_another_start": {"about": "So in r²SCAN+rVV10 the whole adsorbate is at best metastable. The barrier to this wasn't calculated and may be high, and other products may lie lower.", "mesh": "This state may have a partly filled band, so it and the clean slab also had single points with a Γ-centred 3×3 mesh. Those raise its energy in r²SCAN+rVV10 by 0.06 eV (1% of the first value), and give the values here.", "binding": "It has become CuHfI4 (with Cu from the slab, bonded to the surface's Cu and O). Within the slab 4 Cu–O bonds opened and 1 Cu–O bond formed.", "energy_from_the_same_zero_eV": {"r²SCAN+rVV10": -5.32, "rev-vdW-DF2": -4.82, "RPBE-D3": -5.2, "HSE06-D3": null, "ωB97M-V": null}, "why_null": {"HSE06-D3": "It was run only on the first mesh, which is too coarse for this state.", "ωB97M-V": "This state may have a partly filled band, which a hybrid with full exchange at long range doesn't suit."}, "the_same_on_the_first_mesh_which_is_too_coarse_eV": {"r²SCAN+rVV10": -5.37, "rev-vdW-DF2": -4.85, "RPBE-D3": -5.24, "HSE06-D3": -5.19, "ωB97M-V": null}}, "in_r²SCAN+rVV10": {"geometry": {"about": "A bond here is a distance within 0.4 Å of the sum of two covalent radii, or 0.3 Å with H.", "binding": "Its Hf is bonded to 2 O of the surface; 3 of its I are each bonded to 1 Cu of the surface. Within the slab 2 Cu–O bonds opened.", "bonds_to_the_surface": {"adsorbate Hf (which had bonds to 4 I) to surface O (which had bonds to 4 Cu)": {"ang": [1.94], "bond_index_ICOBI": [1.0]}, "adsorbate Hf (which had bonds to 4 I) to surface O (which had bonds to 3 Cu)": {"ang": [2.02], "bond_index_ICOBI": [0.76]}, "adsorbate I (which had bonds to 1 Hf) to surface Cu (which had bonds to 1 O)": {"ang": [2.43, 2.43, 2.43], "bond_index_ICOBI": [0.46, 0.44, 0.49]}}, "height_of_its_lowest_Hf_over_the_outermost_O_ang": 1.83, "its_most_changed_bonds_free_and_adsorbed_ang": {"Hf–I": [[2.661, 3.279], [2.661, 2.983], [2.661, 2.915], [2.661, 2.772]]}, "largest_move_in_the_slab_but_for_H_ang": {"Cu": 2.63}, "shortest_distance_to_its_periodic_images_ang": 6.09}, "parts_of_the_energy_eV": {"straining_the_slab": 3.05, "straining_the_adsorbate": 3.48, "between_its_periodic_images_without_the_slab": 0.0, "joining_the_two_in_those_shapes": -11.7}, "rVV10's_term_within_the_whole_eV": -0.85, "bader_charges_e": {"net_on_the_adsorbate's_atoms": 0.51, "at_its_closest_bonds_before_and_after": {"surface O (which had bonds to 4 Cu)": [-1.14, -1.19], "adsorbate Hf (which had bonds to 4 I)": [2.0, 2.35], "surface O (which had bonds to 3 Cu)": [-1.08, -1.25], "adsorbate I (which had bonds to 1 Hf)": [-0.5, -0.41]}}, "dipole_of_the_free_adsorbate_debye": 0.01, "shift_of_the_vacuum_level_on_adsorption_eV": 0.5, "vibrations": {"about": "Harmonic and unscaled. The slab is fixed but for atoms bonded to the adsorbate (unless 6.5 or more times as heavy as their partner), so some modes are partly the slab's. The zero-point change is with all of it fixed. The adsorbed list has only modes with over 12% of their kinetic energy on the adsorbate, so it may lack the Hf–O and Cu–I stretching against the surface, in which mostly the slab's lighter atom moves. Modes against the surface are rough, and those under 100 cm⁻¹ aren't listed.", "free_per_cm": [218, 217, 217, 166], "adsorbed_per_cm": [184, 132, 114, 110, 108, 104, 103], "change_of_zero_point_energy_on_adsorption_eV": 0.02}, "structure": {"about": "In Å, from the slab's nearest atom, with z along the outward normal.", "cell_ang": [[11.965, 0.0, 0.0], [-5.982, 10.362, 0.0], [0.0, 0.0, 30.0]], "adsorbate": ["Hf -1.59 0.89 0.65", "I -1.61 0.99 3.42", "I -2.94 -1.68 0.87", "I -4.40 2.57 0.93", "I 0.01 3.40 0.85"], "nearest_atoms_of_the_slab": ["O 0.00 0.00 0.00", "O -2.17 1.33 -1.23", "Cu 0.50 3.37 -1.53", "Cu -2.67 -2.07 -1.51", "Cu -5.01 3.00 -1.38", "Cu -0.62 0.62 -2.23", "Cu -3.86 0.64 -1.70", "Cu -2.38 3.14 -1.71", "Cu 1.51 0.78 -0.78", "Cu 0.29 -1.51 -1.15", "Cu -5.38 -2.00 -1.70", "Cu -0.85 5.80 -1.69", "O -5.35 -3.72 -1.15", "Cu 0.78 -0.62 -3.65"]}}, "orbital_levels_from_the_vacuum_eV": {"about": "A thin slab's edges differ from a thick crystal's, and may be those of either face. An empty level within 1.2 eV of the vacuum is left out.", "r²SCAN+rVV10": {"clean_slab_over_the_whole_zone": {"highest_filled": -5.16, "lowest_empty": -4.29}, "free_adsorbate": {"highest_filled": -7.1, "lowest_empty": -3.16}, "with_the_adsorbate_on_the_mesh": {"highest_filled": -5.65, "lowest_empty": -5.32, "shares_of_those_on_the_adsorbate": [0.01, 0.02]}}, "HSE06": {"clean_slab_over_the_whole_zone": {"highest_filled": -5.8, "lowest_empty": -3.76}, "free_adsorbate": {"highest_filled": -7.51, "lowest_empty": -2.93}, "with_the_adsorbate_on_the_mesh": {"highest_filled": -6.29, "lowest_empty": -5.45, "shares_of_those_on_the_adsorbate": [0.02, 0.02]}}}, "notes_on_the_results": {"doubts": ["It counts as whole, but has 1 Hf–I bond stretched by over 18%, and so has gone part of the way to a reaction."]}, "runs_below": "They are those on the slab with its adsorbate, and any that ran out of memory. The references' had like inputs, and are left out with their warnings. The first steps were stopped after six on purpose, which the DFT code can call a failure.", "run_times": ["relaxations with a learned potential, and not DFT (101 atoms): 24 s on one shared H100.", "search for poses with the learned potential PET-MAD-S 1.6.0 and D3 (101 atoms): 1,130 s on 16 vCPUs (AMD EPYC).", "r²SCAN+rVV10 first steps from several poses in the DFT code, 4 runs (101 atoms): 101 to 1,103 s each on 8 vCPUs (AMD EPYC, Intel Xeon).", "r²SCAN+rVV10 relaxation, 2 runs (101 atoms): 65 to 160 s each on 8 vCPUs (AMD EPYC, Intel Xeon).", "r²SCAN+rVV10 forces at displaced structures, for vibrations, in the DFT code (101 atoms): 2,115 s on 8 vCPUs (AMD EPYC).", "r²SCAN+rVV10 single point, 2 runs (101 atoms): 803 to 1,217 s each on 8 vCPUs (AMD EPYC).", "rev-vdW-DF2 and RPBE single points, 2 runs (101 atoms): 60 to 64 s each on 8 vCPUs (AMD EPYC).", "HSE06 single point, 2 runs (101 atoms): 793 to 951 s each on 8 vCPUs (AMD EPYC).", "run in the DFT code that needed more memory, 2 runs: 728 to 1,861 s each on 8 vCPUs (AMD EPYC, Intel Xeon).", "ωB97M-V single point, 2 runs (101 atoms): 1,902 to 2,307 s each on 16 vCPUs (AMD EPYC, Intel Xeon).", "r²SCAN+rVV10 single point (101 atoms): 350 s on 16 vCPUs (AMD EPYC).", "rev-vdW-DF2 single point (101 atoms): 159 s on 16 vCPUs (Intel Xeon).", "RPBE single point (101 atoms): 70 s on 16 vCPUs (AMD EPYC)."]}